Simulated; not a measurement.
{"formula": "Na6InSn2", "space_group": "R-3m", "property": "orbital make-up of the electronic states", "method": {"name": "r²SCAN, with Löwdin's projections of the states", "program": "our DFT code", "known_error": "In our tests on 61 crystals, our DFT code and VASP agreed within 0.05 eV on a centre and 1 point on a share nine times in ten, but another choice of orbitals often changes a share by 10 to 60% of itself, and typically moves a centre by 0.1 eV, or by 0.3 for an early metal's d and 0.7 for a metal's p."}, "notes": ["Our DFT code projects the states on free atoms' orbitals, made orthogonal by Löwdin's method, and our own script averages over energy, so counts and shares are approximate.", "A shell's centre is the mean energy of the middle 80% of its filled states, over all its element's atoms, and its marks are the means around their 10% and 90% points. Its count includes its share of the bonds, so a formally empty shell has one too.", "Energies are from the Fermi level, and states are counted down to −17 eV. A shell may have gaps between its marks, so its centre is a mean and needn't be a level. Weight in a distant band can pull a mark far out, and the centre too.", "Densities of states are of both spins, and are converged to about 5%, except beside narrow peaks and in dips. Those at the Fermi level are averaged over about 0.1 eV, so beside a steep edge they take in its tail.", "The rest of the states lies in shells that aren't named, such as most elements' outer s, or in no orbital, as between the atoms. Most metals' empty p shells aren't projected on, so their neighbours' counts and shares take in part of that weight.", "These states are calculated without spin–orbit coupling, which would split In 5p and Sn 5p."], "values": {"filled_shells": {"In 5s": {"electrons_per_atom": 1.3, "centre_eV": -5.74, "lower_mark_eV": -7.9, "upper_mark_eV": -4.1}, "In 5p": {"electrons_per_atom": 2.5, "centre_eV": -2.09, "lower_mark_eV": -6.7, "upper_mark_eV": -0.3}, "Sn 5s": {"electrons_per_atom": 1.6, "centre_eV": -6.92, "lower_mark_eV": -7.8, "upper_mark_eV": -3.8}, "Sn 5p": {"electrons_per_atom": 3.6, "centre_eV": -1.48, "lower_mark_eV": -3.4, "upper_mark_eV": -0.4}}, "states_at_the_fermi_level_per_eV_per_atom": 0.34, "mean_states_per_eV_per_atom_in_ranges_from_the_fermi_level": {"−1.5 to 0 eV": 0.41, "−0.3 to 0 eV": 0.43, "0 to 0.3 eV": 0.21, "0 to 1.5 eV": 0.29}, "shares_at_the_fermi_level_percent": {"Sn 5p": 43, "In 5p": 30, "Sn 5s": 3, "In 5s": 2, "the rest": 22}, "states_at_the_fermi_level_per_eV_per_atom_of_its_element": {"In 5s": 0.06, "In 5p": 0.91, "Sn 5s": 0.044, "Sn 5p": 0.65}}, "structure": {"cell": {"a": 5.49, "c": 30.697}, "sites": [["Na", "6c", 0, 0, 0.1935], ["Na", "6c", 0, 0, 0.2964], ["Na", "6c", 0, 0, 0.418], ["In", "3a", 0, 0, 0], ["Sn", "6c", 0, 0, 0.0907]], "relaxed_in": "r²SCAN", "starting_structure": "a calculated one from the Alexandria database"}, "ground_state": {"method": "r²SCAN", "program": "our DFT code", "energy_above_hull_meV_per_atom": 19, "magnetic_order": "none"}, "notes_on_the_results": {"notes": ["Within 1.5 eV of the Fermi level the density of states, per eV and atom and averaged over about 0.1 eV, is highest (0.72) at the lower end of that range. Within 1.5 eV of the Fermi level it is lowest (0.15) at +0.50 eV."]}, "run_times": {"this_property": ["Our DFT code, r²SCAN single point with density of states (9 atoms, 8×8×8 k-mesh, 14×14×14 k-mesh for the density of states): 37 s on 16 vCPUs (Intel Xeon)."]}}